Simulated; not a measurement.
{"formula": "Tl2(SeH)I", "space_group": "P2_1/m", "property": "effective masses", "method": {"name": "r²SCAN+rVV10 without spin–orbit coupling or phonons, as the bare bands' conductivity masses, averaged over each edge's carriers at 300 K", "program": "The DFT code and BoltzTraP2 26.3.1", "known_error": "Without spin–orbit coupling, masses in compounds of Tl, Pb, Bi, Po or At can be far off, and in our tests on two lead chalcogenides were about four times the measured ones or more."}, "notes": ["A carrier's mass is the harmonic mean over directions.", "The distance to the next band is the least at one k-point, among the states within 0.1 eV of the edge.", "Spin–orbit coupling on its heavy atoms can change the masses markedly.", "Coordinates of k are in the reciprocal axes of the conventional cell.", "The remaining notes are on the crystal's structure and ground state.", "Without spin–orbit coupling, the gap in r²SCAN+rVV10 of a halide of Tl or Pb is typically about 10% too narrow.", "With spin–orbit coupling a gap in r²SCAN+rVV10 is usually too narrow, so it needn't be nearer the real one than the gap without."], "structure": {"cell": {"a": 6.687, "b": 4.85, "c": 9.454, "beta": 108.09}, "sites": [["Tl", "2e", 0.2109, 0.25, 0.0595], ["Tl", "2e", 0.2252, 0.25, 0.4993], ["H", "2e", 0.9355, 0.25, 0.7079], ["Se", "2e", 0.7127, 0.25, 0.7028], ["I", "2e", 0.7289, 0.25, 0.2008]], "relaxed_in": "r²SCAN+rVV10", "starting_structure": "a calculated one from the Alexandria database"}, "values": {"electron_mass_mₑ": 0.29, "electron_masses_by_direction_mₑ": {"at 6° from a": 0.42, "across that direction": 0.25}, "electron_density_of_states_mass_mₑ": 0.52, "effective_density_of_conduction_states_at_300_K_per_cm3": 9.4e+18, "conduction_bottom_at": "near k = (0.47, 0.39, 0.01)", "distance_to_the_next_conduction_band_eV": 0.31, "hole_mass_mₑ": 0.54, "hole_masses_by_direction_mₑ": {"along b": 0.36, "at 6° from c": 0.47, "at 6° from the normal to the bc plane": 1.8}, "hole_density_of_states_mass_mₑ": 1.4, "effective_density_of_valence_states_at_300_K_per_cm3": 4e+19, "valence_top_at": "near k = (0.47, 0.39, 0.01)", "distance_to_the_next_valence_band_eV": 0.23}, "ground_state": {"method": "r²SCAN+rVV10", "program": "dft", "energy_above_hull_meV_per_atom": 14, "magnetic_order": "none"}, "run_times": {"this_property": ["r²SCAN+rVV10 single point with band energies, 6 runs (10 atoms, 36 k-points): from 8 s (bands at 63 k-points) to 22 s (bands at 279 k-points) on 16 vCPUs, summing to 88 s.", "r²SCAN+rVV10 single point with band energies (10 atoms, 36 k-points, bands at 2 k-points): 5 s on 4 vCPUs (AMD EPYC).", "BoltzTraP2, band interpolation and Boltzmann transport (10 atoms, 4 bands, 659 irreducible k-points): 25 s on 4 vCPUs (Intel Xeon).", "Together these used 25 vCPU-minutes."]}}